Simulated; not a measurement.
{"formula": "Mg6PdCd2", "space_group": "P-62m", "property": "electric field gradients and quadrupole couplings", "method": {"name": "r²SCAN", "program": "our DFT code", "known_error": "In our tests on 74 crystals, 83 quadrupole couplings of various elements lay typically 10% from the measured ones, and within 25% four times in five, though small ones can be far off."}, "notes": ["The gradients are for atoms at rest. Vzz is the tensor's principal value of largest size. A coupling is the size of eQVzz/h, for the isotope's tabulated quadrupole moment Q (Stone, IAEA, INDC(NDS)-0833, 2021). A site's number counts its element's sites in the structure's order.", "The gradient at Pd is what is left of large parts that cancel. In our repeats of gradients over 0.3 × 10²¹ V/m² that passed our other checks, our DFT code's and VASP's sizes differed by over a quarter at 3 of 36 sites of Pd and 12 of 55 of Pt."], "caution": "Some of these results are doubtful; see the notes after them.", "values": {"sites": {"Mg1": {"Vzz_1e21_V_per_m2": -0.22, "asymmetry": 0.14, "Vzz_axis": "at right angles to c (towards a neighbouring Pd)", "isotope": "25Mg", "quadrupole_coupling_size_MHz": 1.04, "highest_NQR_line_MHz": 0.312}, "Mg2": {"Vzz_1e21_V_per_m2": 0.65, "asymmetry": 0.56, "Vzz_axis": "at right angles to c", "isotope": "25Mg", "quadrupole_coupling_size_MHz": 3.11, "highest_NQR_line_MHz": 0.887}, "Pd": {"Vzz_1e21_V_per_m2": 0.59, "asymmetry": 0.0, "isotope": "105Pd", "quadrupole_coupling_size_MHz": 9.41, "highest_NQR_line_MHz": 2.82}, "Cd": {"Vzz_1e21_V_per_m2": 6.47, "asymmetry": 0.0}}}, "structure": {"cell": {"a": 8.075, "c": 3.238}, "sites": [["Mg", "3f", 0.3693, 0, 0], ["Mg", "3g", 0.7343, 0, 0.5], ["Pd", "1a", 0, 0, 0], ["Cd", "2d", "1/3", "2/3", 0.5]], "relaxed_in": "r²SCAN", "starting_structure": "a calculated one from the Open Quantum Materials Database"}, "ground_state": {"method": "r²SCAN", "program": "our DFT code", "energy_above_hull_meV_per_atom": 0, "magnetic_order": "none"}, "notes_on_the_results": {"notes": ["At Mg1, a coarser mesh of k-points changes the gradient by 9%.", "At Pd and Cd, a coarser mesh of k-points may change the gradient by up to a quarter, or by 0.04 × 10²¹ V/m² where it is small."]}, "run_times": {"this_property": ["Our DFT code, r²SCAN single point with electric field gradients (9 atoms, 2,500 k-points): 17 s on 16 vCPUs (Intel Xeon).", "Our DFT code, r²SCAN single point with electric field gradients (9 atoms, 1,280 k-points): 57 s on 4 vCPUs (Intel Xeon).", "Together these used 8.3 vCPU-minutes."]}}